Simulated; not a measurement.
{"formula": "KPrP4O12", "space_group": "C2/c", "property": "refractive index and optical absorption", "method": {"name": "r²SCAN by independent particles, moved to HSE06's gap, without excitons, local fields, phonons or spin–orbit coupling", "program": "our DFT code", "known_error": "We have no test with 4f electrons held in the core, and in our tests on 54 other crystals with direct gaps over 1.2 eV, it missed the refractive index measured below the gap by 3% on average."}, "notes": ["The 4f electrons of Pr are held in the core, so every transition from or to them is missing, and the real crystal can absorb light below these onsets.", "The onsets share the error of HSE06's gap. In our tests on 19 crystals other than halides to which it gave over 6 eV, HSE06 missed the measured gap, mostly an edge of absorption, by 0.65 eV on average, and was usually too narrow.", "The remaining notes are on the crystal's structure and ground state.", "Pr is calculated as trivalent, with its 4f electrons held in the core, so their moment and levels are left out. Its PAW file is pslibrary's, regenerated with an added f projector that was set by agreement with VASP.", "Pr's filled 4f level can really lie above the anions' bands, and narrow the gap greatly.", "The gap in r²SCAN is usually too narrow, unless a real 4f level lies inside it."], "values": {"refractive_index_at_long_wavelengths": 1.6, "electronic_permittivity": 2.56, "refractive_index_at_589_nm": 1.61, "refractive_index_at_589_nm_by_polarisation": {"along b": 1.6, "at 10° from a": 1.6, "nearly perpendicular to the ab plane": 1.63}, "birefringence_at_long_wavelengths": 0.028, "birefringence_at_589_nm": 0.029, "abbe_number": 77, "onset_of_direct_absorption_at_1_per_μm_eV": 7.92, "onset_above_band_gap_eV": 0.51, "onset_of_direct_absorption_at_10_per_μm_eV": 8.56, "direct_absorption_at_589_nm_per_μm": 0, "efficiency_of_an_ideal_solar_cell_0.5_μm_thick_by_direct_absorption_percent": 0.0}, "structure": {"cell": {"a": 7.928, "b": 12.493, "c": 10.704, "beta": 110.31}, "sites": [["K", "4e", 0, 0.1838, 0.25], ["Pr", "4e", 0, 0.8797, 0.25], ["P", "8f", 0.0412, 0.3293, 0.0016], ["P", "8f", 0.2156, 0.4779, 0.4414], ["O", "8f", 0.0619, 0.2458, 0.5941], ["O", "8f", 0.0705, 0.427, 0.9163], ["O", "8f", 0.0897, 0.375, 0.4248], ["O", "8f", 0.1562, 0.016, 0.4188], ["O", "8f", 0.208, 0.2976, 0.1123], ["O", "8f", 0.2182, 0.0231, 0.6719]], "relaxed_in": "r²SCAN", "starting_structure": "a calculated one from the Materials Project"}, "ground_state": {"method": "r²SCAN", "program": "our DFT code", "energy_above_hull_meV_per_atom": 0, "magnetic_order_without_4f_moments": "none"}, "notes_on_the_results": {"notes": ["Every transition is moved up by 1.15 eV, which makes the least direct gap 7.41 eV, as in HSE06. That is also its band gap.", "The transition across r²SCAN's least direct gap, at Γ, is forbidden or nearly so: its Kane energy 2|p|²/m is under 0.01 eV. The first transition at that point whose mean Kane energy is 1 eV or more lies 1.21 eV higher.", "Direct absorption that is under 1 per μm, but can still matter in a thick piece, begins at the least direct gap of 7.41 eV.", "Some polarisation reaches 1 per μm at 7.82 eV, and at 8.26 eV all of them do, a spread of 0.44 eV. The first polarisation lies nearly perpendicular to the ab plane and the last along a, 84° apart. In between, the strongest absorption falls back to 1.3 per μm, at 8.11 eV.", "Up to 14 eV, the mean ε₂, smoothed by 0.1 eV, has peaks of 2.8 at 10.3 eV and 3.2 at 11.7 eV."]}, "run_times": {"this_property": ["Our DFT code, HSE06 single point with band energies (36 atoms, 12 k-points, bands at 4 k-points): 4.3 min on 16 vCPUs (AMD EPYC).", "Our DFT code, r²SCAN single point with independent-particle optics (36 atoms, 45 k-points, 236 bands, k·p interpolation between the k-points): 47 s on 16 vCPUs (AMD EPYC).", "Our DFT code, r²SCAN single point with independent-particle optics (36 atoms, 45 k-points, 1 k-point for the optics, 84 empty bands): 26 s on 16 vCPUs (AMD EPYC).", "Together these used 88 vCPU-minutes."]}}